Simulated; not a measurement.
{"material": "amorphous GaNbO₄ on 4H-SiC", "family": "amorphous insulators on GaN and silicon carbide", "design": {"channel": "4H-SiC", "host": "Nb", "guest": "Ga", "share": 0.5, "nitrogen": 0}, "what": "one periodic stack of amorphous GaNbO₄ and 4H-SiC(0001), with two interfaces", "formula": "Ga17Nb17C120H24O80Si120", "method": "Quenched from the melt with the learned potential PET-MAD, and partly relaxed in r²SCAN with the channel's inner planes held. The barriers use this stack's line-up, HSE06 edges for the channel, and dielectric-dependent PBE0 edges for the vibrating glass. The channel is two mirrored halves, whose backs are capped with hydrogen and face each other across a gap.", "check_against_measurements": {"summary": "Barriers for holes were compared with 18 photoemission values from three groups, mostly of simple oxides on GaN. A change of insulator within one group's values was 0.63 eV off, against 1.03 eV for predicting no change, but among the metal oxides alone it was hardly better than predicting no change. Barriers for electrons failed the same check (1.6 eV off, no better than no change), and oxynitrides, the interface's own dipole and the other properties are unchecked.", "properties": {"barrier for holes": {"bar": "missed, with an error in a change of 0.63 eV, where 0.5 was allowed and predicting no change gives 1.03", "least_change_taken_as_resolved": "0.65 eV"}}, "failed": {"barrier for electrons": "an error in a change of 1.63 eV, against a bar of 0.50 and 1.60 for predicting no change"}}, "known_limit": "Against 12 measured cases on GaN and SiC, ten of this method's conduction edges were within about 0.8 eV, as often high as low. MgO's was about 3 eV too low, and that of an oxide of Al and Ti 1.5 eV too high. So a change in the barrier for electrons between insulators was no better than predicting none.", "caveats": ["By our own rule, a cell is partly crystallised if its cations' strongest Bragg peak is over half a perfect crystal's. Glassy ones have 0.15 to 0.4 of it, and some lie between.", "The hybrid's gaps of these glasses can miss those of real films by about 2 eV either way. Silica's is 9.9 eV against a measured 8.9 (Afanas'ev and Stesmans, 2000), and MgO's barriers on GaN are 2.3 eV for holes and 0.1 for electrons, against a measured 1.2 and 2.8 (Supardan and colleagues, 2019)."], "quench_ps": 13.8, "partly_crystallised": false, "strongest_bragg_peak_of_the_cations": 0.278, "barriers_ev": {"electrons": 0.557, "holes": 1.935}, "r2scan_gap_at_one_k_point_ev": 1.047, "largest_force_left_ev_angstrom": 0.1, "structure_from_learned_potential": {"lattice_angstrom": [[9.228, 5.328, 0.0], [-9.228, 5.328, 0.0], [0.0, 0.0, 48.246]], "sites_fractional": [["Si", 0.9987, 0.4979, 0.572], ["Si", 0.1686, 0.8462, 0.5722], ["Si", 0.9987, 0.0049, 0.5687], ["Si", 0.1687, 0.3339, 0.5675], ["Si", 0.3348, 0.6715, 0.5678], ["Si", 0.3328, 0.1692, 0.5681], ["Si", 0.4997, 0.5019, 0.5669], ["Si", 0.671, 0.8389, 0.5692], ["Si", 0.4983, 0.002, 0.5665], ["Si", 0.6632, 0.3318, 0.5672], ["Si", 0.8329, 0.6672, 0.5693], ["Si", 0.8268, 0.1667, 0.5678], ["C", 0.1647, 0.6711, 0.5584], ["C", 0.3318, 0.0023, 0.5549], ["C", 0.1662, 0.1677, 0.5547], ["C", 0.3336, 0.5035, 0.5546], ["C", 0.5015, 0.8351, 0.5553], ["C", 0.499, 0.3355, 0.5545], ["C", 0.6672, 0.6694, 0.5555], ["C", 0.8332, 0.0036, 0.5546], ["C", 0.6643, 0.1685, 0.5538], ["C", 0.8343, 0.4997, 0.5562], ["C", 0.9993, 0.8361, 0.5568], ["C", 0.9996, 0.3342, 0.5564], ["Si", 0.1655, 0.6677, 0.5173], ["Si", 0.3323, 0.9999, 0.516], ["Si", 0.1662, 0.1665, 0.5158], ["Si", 0.3335, 0.5007, 0.5156], ["Si", 0.5005, 0.8333, 0.516], ["Si", 0.4998, 0.3335, 0.5156], ["Si", 0.6671, 0.6675, 0.5162], ["Si", 0.8334, 0.0005, 0.5159], ["Si", 0.6663, 0.1671, 0.5153], ["Si", 0.8342, 0.5, 0.5166], ["Si", 0.0001, 0.8338, 0.5169], ["Si", 0.9997, 0.3337, 0.5165], ["C", 0.1667, 0.5, 0.5029], ["C", 0.3333, 0.8333, 0.5029], ["C", 0.1667, 1.0, 0.5029], ["C", 0.3333, 0.3333, 0.5029], ["C", 0.5, 0.6667, 0.5029], ["C", 0.5, 0.1667, 0.5029], ["C", 0.6667, 0.5, 0.5029], ["C", 0.8333, 0.8333, 0.5029], ["C", 0.6667, 1.0, 0.5029], ["C", 0.8333, 0.3333, 0.5029], ["C", 0.0, 0.6667, 0.5029], ["C", 0.0, 0.1667, 0.5029], ["Si", 0.1667, 0.5, 0.4636], ["Si", 0.3333, 0.8333, 0.4636], ["Si", 0.1667, 1.0, 0.4636], ["Si", 0.3333, 0.3333, 0.4636], ["Si", 0.5, 0.6667, 0.4636], ["Si", 0.5, 0.1667, 0.4636], ["Si", 0.6667, 0.5, 0.4636], ["Si", 0.8333, 0.8333, 0.4636], ["Si", 0.6667, 1.0, 0.4636], ["Si", 0.8333, 0.3333, 0.4636], ["Si", 0.0, 0.6667, 0.4636], ["Si", 0.0, 0.1667, 0.4636], ["C", 0.1667, 0.6667, 0.4506], ["C", 0.3333, 0.0, 0.4506], ["C", 0.1667, 0.1667, 0.4506], ["C", 0.3333, 0.5, 0.4506], ["C", 0.5, 0.8333, 0.4506], ["C", 0.5, 0.3333, 0.4506], ["C", 0.6667, 0.6667, 0.4506], ["C", 0.8333, 0.0, 0.4506], ["C", 0.6667, 0.1667, 0.4506], ["C", 0.8333, 0.5, 0.4506], ["C", 0.0, 0.8333, 0.4506], ["C", 0.0, 0.3333, 0.4506], ["Si", 0.1667, 0.6667, 0.4114], ["Si", 0.3333, 0.0, 0.4114], ["Si", 0.1667, 0.1667, 0.4114], ["Si", 0.3333, 0.5, 0.4114], ["Si", 0.5, 0.8333, 0.4114], ["Si", 0.5, 0.3333, 0.4114], ["Si", 0.6667, 0.6667, 0.4114], ["Si", 0.8333, 0.0, 0.4114], ["Si", 0.6667, 0.1667, 0.4114], ["Si", 0.8333, 0.5, 0.4114], ["Si", 0.0, 0.8333, 0.4114], ["Si", 0.0, 0.3333, 0.4114], ["C", 1.0, 0.5, 0.3985], ["C", 0.1667, 0.8333, 0.3985], ["C", 0.0, 0.0, 0.3985], ["C", 0.1667, 0.3333, 0.3985], ["C", 0.3333, 0.6667, 0.3985], ["C", 0.3333, 0.1667, 0.3985], ["C", 0.5, 0.5, 0.3985], ["C", 0.6667, 0.8333, 0.3985], ["C", 0.5, 1.0, 0.3985], ["C", 0.6667, 0.3333, 0.3985], ["C", 0.8333, 0.6667, 0.3985], ["C", 0.8333, 0.1667, 0.3985], ["Si", 1.0, 0.5, 0.3593], ["Si", 0.1667, 0.8333, 0.3593], ["Si", 0.0, 0.0, 0.3593], ["Si", 0.1667, 0.3333, 0.3593], ["Si", 0.3333, 0.6667, 0.3593], ["Si", 0.3333, 0.1667, 0.3593], ["Si", 0.5, 0.5, 0.3593], ["Si", 0.6667, 0.8333, 0.3593], ["Si", 0.5, 1.0, 0.3593], ["Si", 0.6667, 0.3333, 0.3593], ["Si", 0.8333, 0.6667, 0.3593], ["Si", 0.8333, 0.1667, 0.3593], ["C", 0.1667, 0.6667, 0.3462], ["C", 0.3333, 0.0, 0.3462], ["C", 0.1667, 0.1667, 0.3462], ["C", 0.3333, 0.5, 0.3462], ["C", 0.5, 0.8333, 0.3462], ["C", 0.5, 0.3333, 0.3462], ["C", 0.6667, 0.6667, 0.3462], ["C", 0.8333, 0.0, 0.3462], ["C", 0.6667, 0.1667, 0.3462], ["C", 0.8333, 0.5, 0.3462], ["C", 0.0, 0.8333, 0.3462], ["C", 0.0, 0.3333, 0.3462], ["H", 0.1667, 0.6667, 0.324], ["H", 0.3333, 0.0, 0.324], ["H", 0.1667, 0.1667, 0.324], ["H", 0.3333, 0.5, 0.324], ["H", 0.5, 0.8333, 0.324], ["H", 0.5, 0.3333, 0.324], ["H", 0.6667, 0.6667, 0.324], ["H", 0.8333, 0.0, 0.324], ["H", 0.6667, 0.1667, 0.324], ["H", 0.8333, 0.5, 0.324], ["H", 0.0, 0.8333, 0.324], ["H", 0.0, 0.3333, 0.324], ["Si", 0.9942, 0.4936, 0.0], ["Si", 0.1605, 0.8318, 0.9981], ["Si", 0.003, 0.0067, 0.0009], ["Si", 0.1653, 0.3348, 0.0018], ["Si", 0.3351, 0.6651, 0.9993], ["Si", 0.3314, 0.1718, 0.0003], ["Si", 0.5052, 0.5027, 0.0002], ["Si", 0.6672, 0.834, 0.0018], ["Si", 0.4977, 0.9987, 0.9995], ["Si", 0.6666, 0.3338, 0.0015], ["Si", 0.8337, 0.6699, 0.0016], ["Si", 0.8352, 0.1672, 0.9997], ["C", 0.1653, 0.6653, 0.0109], ["C", 0.3305, 0.0003, 0.011], ["C", 0.1674, 0.1696, 0.0144], ["C", 0.3364, 0.501, 0.0127], ["C", 0.4985, 0.8334, 0.0131], ["C", 0.5004, 0.3343, 0.0133], ["C", 0.6668, 0.6683, 0.014], ["C", 0.8334, 0.0011, 0.0133], ["C", 0.6659, 0.1655, 0.0122], ["C", 0.8327, 0.501, 0.0137], ["C", 0.0005, 0.8367, 0.0131], ["C", 0.998, 0.3322, 0.0141], ["Si", 0.1664, 0.6665, 0.0514], ["Si", 0.3324, 0.9997, 0.0515], ["Si", 0.1668, 0.1671, 0.0528], ["Si", 0.3342, 0.5005, 0.0522], ["Si", 0.4994, 0.8333, 0.0522], ["Si", 0.4998, 0.3336, 0.0525], ["Si", 0.6665, 0.6668, 0.0528], ["Si", 0.8336, 0.0005, 0.0524], ["Si", 0.6666, 0.1662, 0.052], ["Si", 0.8334, 0.5001, 0.0526], ["Si", 0.0005, 0.8341, 0.0522], ["Si", 0.9994, 0.333, 0.0526], ["C", 0.1667, 0.5, 0.0651], ["C", 0.3333, 0.8333, 0.0651], ["C", 0.1667, 1.0, 0.0651], ["C", 0.3333, 0.3333, 0.0651], ["C", 0.5, 0.6667, 0.0651], ["C", 0.5, 0.1667, 0.0651], ["C", 0.6667, 0.5, 0.0651], ["C", 0.8333, 0.8333, 0.0651], ["C", 0.6667, 1.0, 0.0651], ["C", 0.8333, 0.3333, 0.0651], ["C", 0.0, 0.6667, 0.0651], ["C", 0.0, 0.1667, 0.0651], ["Si", 0.1667, 0.5, 0.1044], ["Si", 0.3333, 0.8333, 0.1044], ["Si", 0.1667, 1.0, 0.1044], ["Si", 0.3333, 0.3333, 0.1044], ["Si", 0.5, 0.6667, 0.1044], ["Si", 0.5, 0.1667, 0.1044], ["Si", 0.6667, 0.5, 0.1044], ["Si", 0.8333, 0.8333, 0.1044], ["Si", 0.6667, 1.0, 0.1044], ["Si", 0.8333, 0.3333, 0.1044], ["Si", 0.0, 0.6667, 0.1044], ["Si", 0.0, 0.1667, 0.1044], ["C", 0.1667, 0.6667, 0.1174], ["C", 0.3333, 0.0, 0.1174], ["C", 0.1667, 0.1667, 0.1174], ["C", 0.3333, 0.5, 0.1174], ["C", 0.5, 0.8333, 0.1174], ["C", 0.5, 0.3333, 0.1174], ["C", 0.6667, 0.6667, 0.1174], ["C", 0.8333, 0.0, 0.1174], ["C", 0.6667, 0.1667, 0.1174], ["C", 0.8333, 0.5, 0.1174], ["C", 0.0, 0.8333, 0.1174], ["C", 0.0, 0.3333, 0.1174], ["Si", 0.1667, 0.6667, 0.1566], ["Si", 0.3333, 0.0, 0.1566], ["Si", 0.1667, 0.1667, 0.1566], ["Si", 0.3333, 0.5, 0.1566], ["Si", 0.5, 0.8333, 0.1566], ["Si", 0.5, 0.3333, 0.1566], ["Si", 0.6667, 0.6667, 0.1566], ["Si", 0.8333, 0.0, 0.1566], ["Si", 0.6667, 0.1667, 0.1566], ["Si", 0.8333, 0.5, 0.1566], ["Si", 0.0, 0.8333, 0.1566], ["Si", 0.0, 0.3333, 0.1566], ["C", 1.0, 0.5, 0.1695], ["C", 0.1667, 0.8333, 0.1695], ["C", 0.0, 0.0, 0.1695], ["C", 0.1667, 0.3333, 0.1695], ["C", 0.3333, 0.6667, 0.1695], ["C", 0.3333, 0.1667, 0.1695], ["C", 0.5, 0.5, 0.1695], ["C", 0.6667, 0.8333, 0.1695], ["C", 0.5, 1.0, 0.1695], ["C", 0.6667, 0.3333, 0.1695], ["C", 0.8333, 0.6667, 0.1695], ["C", 0.8333, 0.1667, 0.1695], ["Si", 1.0, 0.5, 0.2087], ["Si", 0.1667, 0.8333, 0.2087], ["Si", 0.0, 0.0, 0.2087], ["Si", 0.1667, 0.3333, 0.2087], ["Si", 0.3333, 0.6667, 0.2087], ["Si", 0.3333, 0.1667, 0.2087], ["Si", 0.5, 0.5, 0.2087], ["Si", 0.6667, 0.8333, 0.2087], ["Si", 0.5, 1.0, 0.2087], ["Si", 0.6667, 0.3333, 0.2087], ["Si", 0.8333, 0.6667, 0.2087], ["Si", 0.8333, 0.1667, 0.2087], ["C", 0.1667, 0.6667, 0.2218], ["C", 0.3333, 0.0, 0.2218], ["C", 0.1667, 0.1667, 0.2218], ["C", 0.3333, 0.5, 0.2218], ["C", 0.5, 0.8333, 0.2218], ["C", 0.5, 0.3333, 0.2218], ["C", 0.6667, 0.6667, 0.2218], ["C", 0.8333, 0.0, 0.2218], ["C", 0.6667, 0.1667, 0.2218], ["C", 0.8333, 0.5, 0.2218], ["C", 0.0, 0.8333, 0.2218], ["C", 0.0, 0.3333, 0.2218], ["H", 0.1667, 0.6667, 0.244], ["H", 0.3333, 0.0, 0.244], ["H", 0.1667, 0.1667, 0.244], ["H", 0.3333, 0.5, 0.244], ["H", 0.5, 0.8333, 0.244], ["H", 0.5, 0.3333, 0.244], ["H", 0.6667, 0.6667, 0.244], ["H", 0.8333, 0.0, 0.244], ["H", 0.6667, 0.1667, 0.244], ["H", 0.8333, 0.5, 0.244], ["H", 0.0, 0.8333, 0.244], ["H", 0.0, 0.3333, 0.244], ["Nb", 0.9468, 0.3373, 0.9349], ["O", 0.2026, 0.0888, 0.9145], ["O", 0.6491, 0.3236, 0.6015], ["O", 0.4381, 0.102, 0.6468], ["Nb", 0.6764, 0.4875, 0.9442], ["O", 0.498, 0.4972, 0.6018], ["O", 0.0055, 0.5816, 0.6647], ["O", 0.0531, 0.771, 0.7209], ["Nb", 0.2097, 0.2307, 0.9397], ["Nb", 0.6128, 0.1328, 0.6293], ["Nb", 0.4725, 0.2357, 0.8248], ["O", 0.5984, 0.322, 0.7955], ["O", 0.183, 0.457, 0.65], ["Ga", 0.823, 0.8337, 0.7783], ["Ga", 0.1123, 0.7528, 0.683], ["O", 0.7725, 0.7623, 0.8135], ["O", 0.4096, 0.415, 0.7618], ["O", 0.8047, 0.3101, 0.9104], ["Nb", 0.2455, 0.0492, 0.6349], ["O", 0.4538, 0.7013, 0.7408], ["O", 0.1503, 0.9075, 0.6625], ["O", 0.6691, 0.8377, 0.9673], ["O", 0.013, 0.1947, 0.925], ["O", 0.8733, 0.5425, 0.8686], ["Ga", 0.0354, 0.3634, 0.7201], ["O", 0.3259, 0.4075, 0.9244], ["O", 0.1743, 0.6274, 0.8612], ["O", 0.1611, 0.3395, 0.9682], ["O", 0.1127, 0.7941, 0.9006], ["O", 0.4951, 0.983, 0.9651], ["O", 0.1548, 0.227, 0.867], ["O", 0.3025, 0.861, 0.7571], ["Ga", 0.8736, 0.0133, 0.9412], ["O", 0.1948, 0.3472, 0.6011], ["O", 0.8291, 0.6686, 0.9678], ["O", 0.8876, 0.2737, 0.7467], ["O", 0.7981, 0.1556, 0.6013], ["O", 0.7663, 0.3088, 0.6472], ["O", 0.8119, 0.271, 0.7956], ["Ga", 0.387, 0.0569, 0.7584], ["O", 0.6689, 0.0174, 0.6462], ["O", 0.8169, 0.4949, 0.7494], ["Ga", 0.9218, 0.8654, 0.8344], ["Ga", 0.1508, 0.942, 0.8011], ["O", 0.9499, 0.9852, 0.7192], ["O", 0.7063, 0.9838, 0.922], ["O", 0.6377, 0.7743, 0.6896], ["Nb", 0.2943, 0.7191, 0.7326], ["O", 0.4288, 0.7374, 0.9152], ["O", 0.1349, 0.8232, 0.9641], ["O", 0.7302, 0.6989, 0.7507], ["Nb", 0.5446, 0.8687, 0.9416], ["O", 0.8665, 0.5815, 0.9252], ["O", 0.4565, 0.5696, 0.6526], ["Ga", 0.7207, 0.3821, 0.8837], ["O", 0.9753, 0.3303, 0.6848], ["O", 0.502, 0.0077, 0.5999], ["O", 0.0503, 0.2987, 0.8133], ["Ga", 0.5286, 0.5795, 0.7438], ["O", 0.9947, 0.0207, 0.6026], ["Ga", 0.8353, 0.8729, 0.692], ["Nb", 0.1635, 0.0654, 0.8752], ["O", 0.2821, 0.7644, 0.6963], ["O", 0.3686, 0.3288, 0.826], ["O", 0.2683, 0.1054, 0.7385], ["O", 0.6529, 0.4866, 0.6542], ["O", 0.6658, 0.3411, 0.9669], ["O", 0.8125, 0.6799, 0.6936], ["O", 0.0646, 0.7925, 0.8279], ["Nb", 0.0593, 0.6946, 0.8633], ["O", 0.6037, 0.4087, 0.9103], ["O", 0.9759, 0.898, 0.8704], ["O", 0.8192, 0.6504, 0.6028], ["O", 0.5739, 0.1591, 0.7492], ["O", 0.3232, 0.1969, 0.9668], ["O", 0.1109, 0.4909, 0.9207], ["Nb", 0.0014, 0.7744, 0.9326], ["O", 0.9665, 0.4608, 0.9669], ["O", 0.8818, 0.9325, 0.6563], ["O", 0.328, 0.1716, 0.6015], ["O", 0.9956, 0.4804, 0.6064], ["Ga", 0.1136, 0.2691, 0.6703], ["O", 0.1774, 0.3121, 0.7091], ["Nb", 0.7316, 0.3139, 0.7661], ["O", 0.9668, 0.2098, 0.6418], ["Ga", 0.0828, 0.9499, 0.7343], ["O", 0.3459, 0.6667, 0.6026], ["O", 0.1049, 0.2191, 0.7625], ["O", 0.3124, 0.0752, 0.8548], ["Ga", 0.2682, 0.2859, 0.7398], ["O", 0.0169, 0.0324, 0.9673], ["Ga", 0.8524, 0.6496, 0.7288], ["Nb", 0.9453, 0.2022, 0.7804], ["O", 0.3465, 0.0643, 0.7971], ["O", 0.0225, 0.885, 0.7716], ["Ga", 0.171, 0.2517, 0.8283], ["O", 0.2152, 0.187, 0.6539], ["O", 0.5203, 0.4817, 0.7105], ["O", 0.1793, 0.8836, 0.6053], ["O", 0.0824, 0.0464, 0.8221], ["Ga", 0.2978, 0.5636, 0.9307], ["Nb", 0.8433, 0.0163, 0.627], ["Nb", 0.9654, 0.4157, 0.6459], ["O", 0.358, 0.6699, 0.9653], ["Ga", 0.6647, 0.4927, 0.6176], ["O", 0.8423, 0.1654, 0.9656], ["Nb", 0.3276, 0.5103, 0.623], ["Nb", 0.5993, 0.5877, 0.6791], ["O", 0.8986, 0.8648, 0.9257], ["O", 0.825, 0.0057, 0.7828], ["O", 0.6944, 0.8581, 0.6027], ["O", 0.1358, 0.5379, 0.7384], ["O", 0.5359, 0.51, 0.9662], ["O", 0.599, 0.2844, 0.855]]}, "structure_after_r2scan": {"lattice_angstrom": [[9.228, 5.328, 0.0], [-9.228, 5.328, 0.0], [0.0, 0.0, 48.246]], "sites_fractional": [["Si", 0.999, 0.4946, 0.5713], ["Si", 0.1681, 0.8422, 0.5713], ["Si", 0.9982, 0.0023, 0.5678], ["Si", 0.1698, 0.3326, 0.5672], ["Si", 0.3343, 0.6687, 0.5674], ["Si", 0.3325, 0.1658, 0.568], ["Si", 0.4998, 0.4994, 0.5664], ["Si", 0.6708, 0.8361, 0.5685], ["Si", 0.4986, 0.9998, 0.5661], ["Si", 0.6634, 0.329, 0.5668], ["Si", 0.8322, 0.6642, 0.569], ["Si", 0.8273, 0.1637, 0.5674], ["C", 0.1644, 0.6683, 0.5581], ["C", 0.3321, 0.9998, 0.5546], ["C", 0.1667, 0.1659, 0.5547], ["C", 0.3341, 0.502, 0.5542], ["C", 0.5013, 0.833, 0.5551], ["C", 0.4988, 0.3328, 0.5545], ["C", 0.6671, 0.6671, 0.5552], ["C", 0.8329, 0.0011, 0.5541], ["C", 0.6649, 0.1662, 0.5536], ["C", 0.8345, 0.4974, 0.5561], ["C", 0.9988, 0.8334, 0.5565], ["C", 0.9998, 0.3315, 0.5562], ["Si", 0.1655, 0.6671, 0.5171], ["Si", 0.3324, 0.9996, 0.5159], ["Si", 0.1664, 0.1662, 0.5158], ["Si", 0.3337, 0.5005, 0.5155], ["Si", 0.5004, 0.833, 0.5159], ["Si", 0.4996, 0.3329, 0.5156], ["Si", 0.667, 0.6671, 0.516], ["Si", 0.8332, 0.0001, 0.5157], ["Si", 0.6664, 0.1668, 0.5153], ["Si", 0.8342, 0.4995, 0.5165], ["Si", 0.9999, 0.8332, 0.5167], ["Si", 0.9997, 0.333, 0.5164], ["C", 0.1667, 0.5, 0.5029], ["C", 0.3333, 0.8333, 0.5029], ["C", 0.1667, 1.0, 0.5029], ["C", 0.3333, 0.3333, 0.5029], ["C", 0.5, 0.6667, 0.5029], ["C", 0.5, 0.1667, 0.5029], ["C", 0.6667, 0.5, 0.5029], ["C", 0.8333, 0.8333, 0.5029], ["C", 0.6667, 1.0, 0.5029], ["C", 0.8333, 0.3333, 0.5029], ["C", 0.0, 0.6667, 0.5029], ["C", 0.0, 0.1667, 0.5029], ["Si", 0.1667, 0.5, 0.4636], ["Si", 0.3333, 0.8333, 0.4636], ["Si", 0.1667, 1.0, 0.4636], ["Si", 0.3333, 0.3333, 0.4636], ["Si", 0.5, 0.6667, 0.4636], ["Si", 0.5, 0.1667, 0.4636], ["Si", 0.6667, 0.5, 0.4636], ["Si", 0.8333, 0.8333, 0.4636], ["Si", 0.6667, 1.0, 0.4636], ["Si", 0.8333, 0.3333, 0.4636], ["Si", 0.0, 0.6667, 0.4636], ["Si", 0.0, 0.1667, 0.4636], ["C", 0.1667, 0.6667, 0.4506], ["C", 0.3333, 0.0, 0.4506], ["C", 0.1667, 0.1667, 0.4506], ["C", 0.3333, 0.5, 0.4506], ["C", 0.5, 0.8333, 0.4506], ["C", 0.5, 0.3333, 0.4506], ["C", 0.6667, 0.6667, 0.4506], ["C", 0.8333, 0.0, 0.4506], ["C", 0.6667, 0.1667, 0.4506], ["C", 0.8333, 0.5, 0.4506], ["C", 0.0, 0.8333, 0.4506], ["C", 0.0, 0.3333, 0.4506], ["Si", 0.1667, 0.6667, 0.4114], ["Si", 0.3333, 0.0, 0.4114], ["Si", 0.1667, 0.1667, 0.4114], ["Si", 0.3333, 0.5, 0.4114], ["Si", 0.5, 0.8333, 0.4114], ["Si", 0.5, 0.3333, 0.4114], ["Si", 0.6667, 0.6667, 0.4114], ["Si", 0.8333, 0.0, 0.4114], ["Si", 0.6667, 0.1667, 0.4114], ["Si", 0.8333, 0.5, 0.4114], ["Si", 0.0, 0.8333, 0.4114], ["Si", 0.0, 0.3333, 0.4114], ["C", 1.0, 0.5, 0.3985], ["C", 0.1667, 0.8333, 0.3985], ["C", 0.0, 0.0, 0.3985], ["C", 0.1667, 0.3333, 0.3985], ["C", 0.3333, 0.6667, 0.3985], ["C", 0.3333, 0.1667, 0.3985], ["C", 0.5, 0.5, 0.3985], ["C", 0.6667, 0.8333, 0.3985], ["C", 0.5, 1.0, 0.3985], ["C", 0.6667, 0.3333, 0.3985], ["C", 0.8333, 0.6667, 0.3985], ["C", 0.8333, 0.1667, 0.3985], ["Si", 1.0, 0.5, 0.3593], ["Si", 0.1667, 0.8333, 0.3593], ["Si", 0.0, 0.0, 0.3593], ["Si", 0.1667, 0.3333, 0.3593], ["Si", 0.3333, 0.6667, 0.3593], ["Si", 0.3333, 0.1667, 0.3593], ["Si", 0.5, 0.5, 0.3593], ["Si", 0.6667, 0.8333, 0.3593], ["Si", 0.5, 1.0, 0.3593], ["Si", 0.6667, 0.3333, 0.3593], ["Si", 0.8333, 0.6667, 0.3593], ["Si", 0.8333, 0.1667, 0.3593], ["C", 0.1667, 0.6667, 0.3462], ["C", 0.3333, 0.0, 0.3462], ["C", 0.1667, 0.1667, 0.3462], ["C", 0.3333, 0.5, 0.3462], ["C", 0.5, 0.8333, 0.3462], ["C", 0.5, 0.3333, 0.3462], ["C", 0.6667, 0.6667, 0.3462], ["C", 0.8333, 0.0, 0.3462], ["C", 0.6667, 0.1667, 0.3462], ["C", 0.8333, 0.5, 0.3462], ["C", 0.0, 0.8333, 0.3462], ["C", 0.0, 0.3333, 0.3462], ["H", 0.1667, 0.6667, 0.324], ["H", 0.3333, 0.0, 0.324], ["H", 0.1667, 0.1667, 0.324], ["H", 0.3333, 0.5, 0.324], ["H", 0.5, 0.8333, 0.324], ["H", 0.5, 0.3333, 0.324], ["H", 0.6667, 0.6667, 0.324], ["H", 0.8333, 0.0, 0.324], ["H", 0.6667, 0.1667, 0.324], ["H", 0.8333, 0.5, 0.324], ["H", 0.0, 0.8333, 0.324], ["H", 0.0, 0.3333, 0.324], ["Si", 0.9951, 0.4929, 0.9998], ["Si", 0.161, 0.8299, 0.9981], ["Si", 0.0037, 0.005, 0.0008], ["Si", 0.1652, 0.3338, 0.0011], ["Si", 0.3358, 0.6639, 0.9991], ["Si", 0.3317, 0.1701, 0.0004], ["Si", 0.5052, 0.5009, 0.9997], ["Si", 0.6682, 0.833, 0.0013], ["Si", 0.4977, 0.9971, 0.9989], ["Si", 0.667, 0.3327, 0.0012], ["Si", 0.8338, 0.6679, 0.0011], ["Si", 0.8355, 0.1658, 0.9997], ["C", 0.1661, 0.6642, 0.0109], ["C", 0.3309, 0.9989, 0.0109], ["C", 0.1675, 0.1688, 0.0142], ["C", 0.3363, 0.4994, 0.0124], ["C", 0.4996, 0.8325, 0.0128], ["C", 0.5009, 0.3332, 0.0132], ["C", 0.6672, 0.667, 0.0136], ["C", 0.834, 0.9998, 0.0132], ["C", 0.666, 0.1644, 0.0119], ["C", 0.8332, 0.5, 0.0135], ["C", 0.0005, 0.835, 0.0129], ["C", 0.9986, 0.3314, 0.0139], ["Si", 0.1665, 0.6661, 0.0513], ["Si", 0.3325, 0.9994, 0.0514], ["Si", 0.1667, 0.1671, 0.0527], ["Si", 0.3342, 0.4999, 0.052], ["Si", 0.4996, 0.8331, 0.0521], ["Si", 0.5, 0.3335, 0.0523], ["Si", 0.6665, 0.6666, 0.0525], ["Si", 0.8336, 0.0002, 0.0523], ["Si", 0.6665, 0.166, 0.0518], ["Si", 0.8334, 0.4999, 0.0524], ["Si", 0.0002, 0.8337, 0.0521], ["Si", 0.9994, 0.3327, 0.0525], ["C", 0.1667, 0.5, 0.0651], ["C", 0.3333, 0.8333, 0.0651], ["C", 0.1667, 1.0, 0.0651], ["C", 0.3333, 0.3333, 0.0651], ["C", 0.5, 0.6667, 0.0651], ["C", 0.5, 0.1667, 0.0651], ["C", 0.6667, 0.5, 0.0651], ["C", 0.8333, 0.8333, 0.0651], ["C", 0.6667, 1.0, 0.0651], ["C", 0.8333, 0.3333, 0.0651], ["C", 0.0, 0.6667, 0.0651], ["C", 0.0, 0.1667, 0.0651], ["Si", 0.1667, 0.5, 0.1044], ["Si", 0.3333, 0.8333, 0.1044], ["Si", 0.1667, 1.0, 0.1044], ["Si", 0.3333, 0.3333, 0.1044], ["Si", 0.5, 0.6667, 0.1044], ["Si", 0.5, 0.1667, 0.1044], ["Si", 0.6667, 0.5, 0.1044], ["Si", 0.8333, 0.8333, 0.1044], ["Si", 0.6667, 1.0, 0.1044], ["Si", 0.8333, 0.3333, 0.1044], ["Si", 0.0, 0.6667, 0.1044], ["Si", 0.0, 0.1667, 0.1044], ["C", 0.1667, 0.6667, 0.1174], ["C", 0.3333, 0.0, 0.1174], ["C", 0.1667, 0.1667, 0.1174], ["C", 0.3333, 0.5, 0.1174], ["C", 0.5, 0.8333, 0.1174], ["C", 0.5, 0.3333, 0.1174], ["C", 0.6667, 0.6667, 0.1174], ["C", 0.8333, 0.0, 0.1174], ["C", 0.6667, 0.1667, 0.1174], ["C", 0.8333, 0.5, 0.1174], ["C", 0.0, 0.8333, 0.1174], ["C", 0.0, 0.3333, 0.1174], ["Si", 0.1667, 0.6667, 0.1566], ["Si", 0.3333, 0.0, 0.1566], ["Si", 0.1667, 0.1667, 0.1566], ["Si", 0.3333, 0.5, 0.1566], ["Si", 0.5, 0.8333, 0.1566], ["Si", 0.5, 0.3333, 0.1566], ["Si", 0.6667, 0.6667, 0.1566], ["Si", 0.8333, 0.0, 0.1566], ["Si", 0.6667, 0.1667, 0.1566], ["Si", 0.8333, 0.5, 0.1566], ["Si", 0.0, 0.8333, 0.1566], ["Si", 0.0, 0.3333, 0.1566], ["C", 1.0, 0.5, 0.1695], ["C", 0.1667, 0.8333, 0.1695], ["C", 0.0, 0.0, 0.1695], ["C", 0.1667, 0.3333, 0.1695], ["C", 0.3333, 0.6667, 0.1695], ["C", 0.3333, 0.1667, 0.1695], ["C", 0.5, 0.5, 0.1695], ["C", 0.6667, 0.8333, 0.1695], ["C", 0.5, 1.0, 0.1695], ["C", 0.6667, 0.3333, 0.1695], ["C", 0.8333, 0.6667, 0.1695], ["C", 0.8333, 0.1667, 0.1695], ["Si", 1.0, 0.5, 0.2087], ["Si", 0.1667, 0.8333, 0.2087], ["Si", 0.0, 0.0, 0.2087], ["Si", 0.1667, 0.3333, 0.2087], ["Si", 0.3333, 0.6667, 0.2087], ["Si", 0.3333, 0.1667, 0.2087], ["Si", 0.5, 0.5, 0.2087], ["Si", 0.6667, 0.8333, 0.2087], ["Si", 0.5, 1.0, 0.2087], ["Si", 0.6667, 0.3333, 0.2087], ["Si", 0.8333, 0.6667, 0.2087], ["Si", 0.8333, 0.1667, 0.2087], ["C", 0.1667, 0.6667, 0.2218], ["C", 0.3333, 0.0, 0.2218], ["C", 0.1667, 0.1667, 0.2218], ["C", 0.3333, 0.5, 0.2218], ["C", 0.5, 0.8333, 0.2218], ["C", 0.5, 0.3333, 0.2218], ["C", 0.6667, 0.6667, 0.2218], ["C", 0.8333, 0.0, 0.2218], ["C", 0.6667, 0.1667, 0.2218], ["C", 0.8333, 0.5, 0.2218], ["C", 0.0, 0.8333, 0.2218], ["C", 0.0, 0.3333, 0.2218], ["H", 0.1667, 0.6667, 0.244], ["H", 0.3333, 0.0, 0.244], ["H", 0.1667, 0.1667, 0.244], ["H", 0.3333, 0.5, 0.244], ["H", 0.5, 0.8333, 0.244], ["H", 0.5, 0.3333, 0.244], ["H", 0.6667, 0.6667, 0.244], ["H", 0.8333, 0.0, 0.244], ["H", 0.6667, 0.1667, 0.244], ["H", 0.8333, 0.5, 0.244], ["H", 0.0, 0.8333, 0.244], ["H", 0.0, 0.3333, 0.244], ["Nb", 0.9537, 0.3328, 0.936], ["O", 0.205, 0.073, 0.917], ["O", 0.6498, 0.3185, 0.6012], ["O", 0.4462, 0.1, 0.6463], ["Nb", 0.6748, 0.4831, 0.9437], ["O", 0.4989, 0.4938, 0.6013], ["O", 0.02, 0.5692, 0.6631], ["O", 0.0547, 0.7376, 0.719], ["Nb", 0.2071, 0.219, 0.9398], ["Nb", 0.6179, 0.1278, 0.629], ["Nb", 0.4762, 0.1978, 0.8255], ["O", 0.6007, 0.2819, 0.7965], ["O", 0.1933, 0.4447, 0.6503], ["Ga", 0.8283, 0.803, 0.7763], ["Ga", 0.1308, 0.7348, 0.6822], ["O", 0.7738, 0.7299, 0.8111], ["O", 0.4209, 0.3765, 0.76], ["O", 0.8106, 0.2999, 0.9115], ["Nb", 0.2506, 0.0353, 0.6343], ["O", 0.4517, 0.6685, 0.7428], ["O", 0.1698, 0.8916, 0.6625], ["O", 0.675, 0.8392, 0.9667], ["O", 0.0129, 0.1851, 0.9248], ["O", 0.874, 0.5165, 0.8683], ["Ga", 0.0376, 0.3311, 0.7201], ["O", 0.3243, 0.3949, 0.9237], ["O", 0.1809, 0.6169, 0.8627], ["O", 0.1591, 0.3378, 0.9674], ["O", 0.1145, 0.7893, 0.9015], ["O", 0.4943, 0.9795, 0.9646], ["O", 0.144, 0.1729, 0.867], ["O", 0.2967, 0.8315, 0.7575], ["Ga", 0.87, 0.0062, 0.9416], ["O", 0.1993, 0.3494, 0.6006], ["O", 0.8297, 0.6636, 0.9672], ["O", 0.8841, 0.2417, 0.7459], ["O", 0.7985, 0.1485, 0.6009], ["O", 0.7733, 0.305, 0.6463], ["O", 0.8238, 0.249, 0.7948], ["Ga", 0.3901, 0.0284, 0.7595], ["O", 0.6709, 0.009, 0.6458], ["O", 0.8042, 0.455, 0.7452], ["Ga", 0.9237, 0.8301, 0.8322], ["Ga", 0.1533, 0.8974, 0.8001], ["O", 0.9622, 0.9584, 0.7189], ["O", 0.7043, 0.9768, 0.9215], ["O", 0.6478, 0.7682, 0.6911], ["Nb", 0.2941, 0.6875, 0.734], ["O", 0.4356, 0.7248, 0.9153], ["O", 0.1355, 0.8179, 0.9642], ["O", 0.7331, 0.6682, 0.7488], ["Nb", 0.5432, 0.8632, 0.9413], ["O", 0.8635, 0.5788, 0.9238], ["O", 0.4731, 0.5902, 0.6509], ["Ga", 0.721, 0.3606, 0.8844], ["O", 0.981, 0.3134, 0.6845], ["O", 0.5035, 0.0053, 0.5996], ["O", 0.057, 0.2596, 0.8135], ["Ga", 0.5299, 0.5487, 0.7435], ["O", 0.9906, 0.0146, 0.6016], ["Ga", 0.8451, 0.8568, 0.6912], ["Nb", 0.1597, 0.0191, 0.8784], ["O", 0.2928, 0.7367, 0.6976], ["O", 0.3682, 0.2861, 0.826], ["O", 0.2716, 0.075, 0.7388], ["O", 0.6401, 0.4722, 0.6534], ["O", 0.6674, 0.3394, 0.9665], ["O", 0.8117, 0.6588, 0.6916], ["O", 0.062, 0.7511, 0.8267], ["Nb", 0.0579, 0.674, 0.8644], ["O", 0.6056, 0.394, 0.9104], ["O", 0.9752, 0.8545, 0.8683], ["O", 0.8179, 0.6459, 0.6025], ["O", 0.5758, 0.1264, 0.7494], ["O", 0.3239, 0.1929, 0.9669], ["O", 0.1167, 0.4836, 0.9205], ["Nb", 0.9995, 0.7691, 0.9333], ["O", 0.9695, 0.462, 0.9665], ["O", 0.883, 0.9188, 0.6555], ["O", 0.328, 0.1629, 0.6015], ["O", 0.9974, 0.4724, 0.6057], ["Ga", 0.1168, 0.2544, 0.6692], ["O", 0.1799, 0.2837, 0.7079], ["Nb", 0.737, 0.2832, 0.7645], ["O", 0.9707, 0.2009, 0.6405], ["Ga", 0.0896, 0.9156, 0.7339], ["O", 0.3427, 0.6624, 0.6021], ["O", 0.1093, 0.2073, 0.7602], ["O", 0.3051, 0.0333, 0.8571], ["Ga", 0.2722, 0.2564, 0.7381], ["O", 0.0173, 0.0286, 0.9671], ["Ga", 0.8525, 0.6187, 0.7259], ["Nb", 0.9503, 0.174, 0.7806], ["O", 0.3502, 0.0263, 0.7983], ["O", 0.0252, 0.8447, 0.7703], ["Ga", 0.1701, 0.2029, 0.8289], ["O", 0.2087, 0.1641, 0.6529], ["O", 0.5026, 0.4645, 0.7081], ["O", 0.1788, 0.8755, 0.6047], ["O", 0.0808, 0.0056, 0.8182], ["Ga", 0.302, 0.5533, 0.9317], ["Nb", 0.8419, 0.0049, 0.6266], ["Nb", 0.9719, 0.4016, 0.6443], ["O", 0.3598, 0.6677, 0.9651], ["Ga", 0.666, 0.4869, 0.6172], ["O", 0.8442, 0.162, 0.9656], ["Nb", 0.3356, 0.5117, 0.6226], ["Nb", 0.5974, 0.5811, 0.6785], ["O", 0.9023, 0.864, 0.9246], ["O", 0.8326, 0.9767, 0.7799], ["O", 0.6936, 0.8526, 0.6021], ["O", 0.135, 0.5065, 0.7385], ["O", 0.5339, 0.5071, 0.9655], ["O", 0.5993, 0.2507, 0.8566]]}, "definitions": "The barrier for holes is the channel's valence edge less the insulator's, and that for electrons is the insulator's conduction edge less the channel's. By our own rule, the glass's valence edge passes over one filled level for every 20 anions, which in oxides usually puts it 0.2 to 0.7 eV under the highest, and with nitrogen can put it further. Its conduction edge passes over up to as many empty levels that are spread over fewer than ten atoms.", "run_times": ["r²SCAN and HSE06 on the channel's crystal (8 atoms): 8 s on 16 vCPUs (Intel Xeon).", "melt, quench and vibrations of the glass with PET-MAD, 6 runs (108 atoms): 2,127 to 2,762 s each on 4 vCPUs (AMD EPYC).", "r²SCAN relaxation of the glass in the DFT code, 6 runs (108 atoms): 172 to 820 s each on 16 vCPUs (AMD EPYC, Intel Xeon).", "levels of the glass in the DFT code, once with HSE06 and twice with dielectric-dependent PBE0, 6 runs (108 atoms): 312 to 695 s each on 16 vCPUs (AMD EPYC, Intel Xeon).", "melt and quench of the insulator on the channel with PET-MAD, 10 runs (282 atoms): 918 to 2,003 s each on 16 vCPUs (AMD EPYC, Intel Xeon).", "r²SCAN relaxation of the stack in the DFT code, 10 runs (378 atoms): 233 to 570 s each on 16 vCPUs (AMD EPYC, Intel Xeon)."]}